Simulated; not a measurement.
{"formula": "SrLaIn", "space_group": "P3m1", "property": "Bader charges", "method": {"name": "r²SCAN, with Bader's analysis of the density", "program": "our DFT code", "known_error": "In our tests on over 100 crystals, our DFT code's and VASP's mean charges of an element differed by 0.01 e in the median, and by about 0.3 e at most, in perchlorates, where our DFT code's match a calculation with all the electrons."}, "notes": ["Sites are numbered by element in the order of the structure's list, and are given only where an element's atoms differ by 0.05 e or more.", "A Bader charge is not an oxidation state: in a salt it's usually smaller, and in an alloy it also counts how the atoms share the space.", "Our own script averages the atoms' charges, and gives any maximum of the density on a bond between two like atoms of a non-metal or metalloid to those atoms.", "Electrons between the atoms, as in an electride, count as an atom's unless the density has a maximum there."], "caution": "The crystal's structure or ground state is in some doubt; see the notes after the results.", "values": {"mean_charges_e": {"Sr": 1.18, "La": 0.96, "In": -2.14}, "charges_of_unlike_sites_e": {"In1": -2.03, "In2": -2.25}, "mean_basin_volumes_Å3": {"Sr": 23.4, "La": 31.0, "In": 51.9}}, "structure": {"cell": {"a": 5.659, "c": 7.671}, "sites": [["Sr", "1a", 0, 0, 0], ["Sr", "1b", "1/3", "2/3", 0.245], ["La", "1a", 0, 0, 0.5026], ["La", "1c", "2/3", "1/3", 0.7292], ["In", "1b", "1/3", "2/3", 0.7481], ["In", "1c", "2/3", "1/3", 0.2786]], "relaxed_in": "r²SCAN", "starting_structure": "a calculated one from the Alexandria database"}, "ground_state": {"method": "r²SCAN", "program": "our DFT code", "energy_above_hull_meV_per_atom": 73, "magnetic_order": "none"}, "notes_on_the_results": {"notes": ["The remaining notes are on the crystal's structure and ground state.", "The crystal lies 73 meV per atom above another structure of this formula, one from OQMD in space group Pnma."]}, "run_times": {"this_property": ["Our DFT code, r²SCAN single point with Bader charges (6 atoms, 525 k-points): 38 s on 4 vCPUs (Intel Xeon)."]}}